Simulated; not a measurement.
{"formula": "RbTiO(PO4)", "space_group": "Pna2_1", "property": "point defect", "of": {"defect": "Ba on Rb's site", "site": ["Rb", "4a", 0.1165, 0.7828, 0.2487]}, "method": {"name": "HSE06 supercell at one k-point, with the atoms held where r²SCAN left them after a search in PBEsol, and corrected for its size", "program": "VASP 6.6.1, with our DFT code for the band gap and the permittivities, and pydefect 0.10.1 for the correction"}, "notes": ["Charges from +1 to −1 were calculated, in a supercell of 128 atoms whose images lie 12.4 Å apart. There, at one mean-value k-point, away from Γ, VASP relaxed eleven defect structures with PBEsol, and then, with r²SCAN, the best at each charge that the defect held. A relaxation stops, often at its first step in the second functional, once it is predicted to gain under 4 meV more in the first or 8 meV in the second, and that gain is counted. One that runs out of steps may have up to 50 meV left. The size correction (after Kumagai and Oba) uses a static permittivity of 13 to 28 by axis. Of two sites it is on the one that is lowest at a charge of +1, by 0.04 eV in PBEsol. Its other charges were started only there, and on another site its levels may differ.", "Only the nearest neighbours are listed, so longer bonds may be left out.", "In such a compound of Ti, HSE06's gap may be too wide as well as too narrow, and the levels' depths err with it.", "The remaining notes are on the crystal's structure and ground state.", "In a wide-gap oxide of Ti, V, Nb, Ta, Mo or W, the gap in r²SCAN is typically 0 to 15% below the measured edge of absorption, by our tests."], "caution": "Some of these results are doubtful; see the notes after them.", "structure": {"cell": {"a": 12.981, "b": 6.525, "c": 10.551}, "sites": [["Rb", "4a", 0.1064, 0.1912, 0], ["Rb", "4a", 0.1165, 0.7828, 0.2487], ["Ti", "4a", 0.1287, 0.4986, 0.5675], ["Ti", "4a", 0.2466, 0.7622, 0.817], ["P", "4a", 0.0004, 0.3351, 0.3123], ["P", "4a", 0.1799, 0.0029, 0.5602], ["O", "4a", 0.0138, 0.4804, 0.4244], ["O", "4a", 0.0139, 0.5388, 0.6894], ["O", "4a", 0.095, 0.8035, 0.8337], ["O", "4a", 0.0978, 0.203, 0.292], ["O", "4a", 0.1133, 0.1922, 0.5887], ["O", "4a", 0.1141, 0.8136, 0.5301], ["O", "4a", 0.2208, 0.4589, 0.4306], ["O", "4a", 0.2227, 0.5511, 0.6837], ["O", "4a", 0.249, 0.4596, 0.1742], ["O", "4a", 0.2488, 0.5438, 0.9449]], "relaxed_in": "r²SCAN", "starting_structure": "a measured one from the Crystallography Open Database"}, "values": {"host_band_gap_eV": 4.79, "stable_charges": [1, 0], "further_charges_may_be_stable": true, "transition_levels": [{"charges": "+1/0", "above_valence_band_eV": 3.93, "below_conduction_band_eV": 0.86}]}, "ground_state": {"method": "r²SCAN", "program": "our DFT code", "energy_above_hull_meV_per_atom": 0, "magnetic_order": "none"}, "notes_on_the_results": {"notes": ["VASP then ran HSE06 on two of the defect's structures and on the perfect cell, with the atoms held. Those are the states that were stable in r²SCAN or might become so, and the hybrid hasn't tested any other charge. The valence-band top is the perfect cell's highest level, moved by r²SCAN's step from its k-point to the true top, and the gap of 4.8 eV is HSE06's by our DFT code.", "As the Fermi level rises through the gap, the defect's charge goes from +1 to 0. (+1/0) lies 3.93 eV above the valence-band top and 0.86 eV below the conduction-band bottom. No negative state was found to be stable in the gap (but no starting structure put a second electron into the first one's distortion).", "Counting from the valence-band top, the study from r²SCAN's energies, in the same gap, has (+1/0) at 3.73 eV. That study's energy at a charge of 0 isn't plain r²SCAN's, whose self-interaction tends to spread a carrier. The trapped electron's energy is taken from its orbital, as calculated in the same structure without that carrier.", "At a charge of +1, it has 8 O at 2.72 to 3.00 Å and 1 P at 3.33 Å, where Rb had 8 O at 2.77 to 3.20 Å and 1 P at 3.36 Å. At a charge of 0, with one unpaired electron and 93% of the atoms' spin on one Ti, it has 8 O at 2.69 to 2.96 Å and 1 P at 3.34 Å, where Rb had 8 O at 2.77 to 3.20 Å and 1 P at 3.36 Å, and lies 0.3 Å off the site.", "At a charge of 0, HSE06 leaves a force of 1.0 eV/Å, net of any in the perfect cell, on an atom, so that state might gain up to some tenths of an eV by relaxing. With self-interaction taken out, the study in r²SCAN traps an electron 1.06 eV from the conduction-band bottom, at a charge of 0. Methods can differ by half an eV or more on such a carrier, even on one structure.", "At a charge of −1 the extra electrons spread widely from each of the search's usual starting structures that settled in PBEsol, whose conduction band lies too low. A DX centre isn't ruled out."], "on_the_method": {"known_error": "Twenty donors' levels were 0.13 eV from measured ones on average, but the eight deeper than 0.1 eV were 0.3 off and the worst 1.2."}}, "run_times": {"this_property": ["Our DFT code, r²SCAN single point (64 atoms, 12 k-points): 22 s on 4 vCPUs (AMD EPYC).", "Our DFT code, HSE06 single point (64 atoms, 8 k-points): 4.4 min on 32 vCPUs (Intel Xeon).", "Our DFT code, r²SCAN single point with band energies (64 atoms, 45 k-points, bands at 4 k-points): 23 s on 16 vCPUs (AMD EPYC).", "Our DFT code, r²SCAN DFPT Γ-point phonons, permittivity and Born charges with their ground state (64 atoms, 12 k-points, further k-points of its own for the field's response): 13 min on 16 vCPUs (Intel Xeon).", "pydefect, finite-size charge corrections, 19 runs: 2 to 4 s each on 4 vCPUs, summing to 47 s.", "Its runs, timed or not, include those on the perfect crystal, and the semilocal search for the defect's structures."]}}